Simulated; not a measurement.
{"formula": "RhIr3", "space_group": "Pm-3m", "property": "relaxed structure and formation energy", "method": {"name": "r²SCAN", "program": "our DFT code", "known_error": "On alloys and other crystals with few anions or none in our tests, it missed measured formation enthalpies by 0.05 eV per atom and volumes by 1.5% on average. Its competing phases and elements may have used any of our builds. Put on one zero, their energies agreed within 0.13 meV per atom in nine of ten, but about one magnetic run in fifty ended in another state."}, "notes": ["A learned potential took the relaxation's first steps, and DFT finished it. No distortion of lower symmetry was looked for, except any that an order of spins or orbitals brings, so the crystal may be unstable against one.", "The values with spin–orbit coupling rest on a further run, with no atom moved. All the others leave it out. In our tests on six compounds, our DFT code and VASP differed by 0.01 eV per atom on average in the coupling's effect on the formation energy.", "The hull is built from a list of measured and predicted phases of these elements, in the same method. Most of those were relaxed by a learned potential and then loosely by DFT, which in a few left the potential's cell as it was.", "In our tests the cohesive energies of 22 transition metals missed by 0.4 eV per atom on average, and a compound carries its elements' errors in proportion.", "The states at the Fermi level are averaged over about 0.1 eV.", "The formation energy is relative to fcc Rh and fcc Ir.", "The relaxed crystal is itself among the listed phases, one from the Materials Project."], "values": {"formation_energy_eV_per_atom": -0.011, "energy_above_hull_meV_per_atom": 10, "cohesive_energy_eV_per_atom": 6.71, "band_gap_eV": 0.0, "states_at_fermi_level_per_eV_per_atom": 0.95, "unenhanced_sommerfeld_coefficient_mJ_per_K2_per_mol_of_atoms": 2.24, "density_g_per_cm3": 20.05, "volume_Å3_per_atom": 14.07, "magnetic_order": "none", "formation_energy_with_spin_orbit_eV_per_atom": -0.023, "band_gap_with_spin_orbit_eV": 0.0, "states_at_fermi_level_with_spin_orbit_per_eV_per_atom": 0.94, "dimensions_of_bonding": 3, "is_polar": false, "nearest_neighbours_Å": {"Rh–Ir": 2.71}, "neighbours": {"Rh": "12 Ir at 2.71 Å [cuboctahedron]", "Ir": "4 Rh at 2.71 Å and 8 Ir at 2.71 Å [cuboctahedron]"}, "shortest_distances_of_other_pairs_Å": {"Rh–Rh": 3.83}, "lowest_mixture_of_other_formulas": [{"formula": "RhIr2", "space_group": "Immm", "share_of_atoms": 0.625, "formation_energy_eV_per_atom": -0.027, "structure_is_from": "Alexandria"}, {"formula": "RhIr8", "space_group": "I4/mmm", "share_of_atoms": 0.375, "formation_energy_eV_per_atom": -0.012, "structure_is_from": "Alexandria"}], "energy_above_that_mixture_meV_per_atom": 10}, "structure": {"cell": {"a": 3.832}, "sites": [["Rh", "1a", 0, 0, 0], ["Ir", "3c", 0, 0.5, 0.5]], "relaxed_in": "r²SCAN", "before_relaxation": {"source": "a calculated one from the Materials Project", "space_group": "Pm-3m", "cell": {"a": 3.84}, "sites": [["Rh", "1a", 0, 0, 0], ["Ir", "3c", 0, 0.5, 0.5]]}}, "notes_on_the_results": {"notes": ["Another structure of this formula, one from the Materials Project in space group I4/mmm, lies 9 meV per atom below the crystal. That structure has a formation energy of −0.020 eV per atom and 14.1 Å³ per atom, and is listed with 4 atoms in its primitive cell. On its own mesh of k-points, that structure's gap is zero in r²SCAN.", "No lower state came from starting with parallel or opposed spins."]}, "run_times": {"relaxation_and_ground_state": ["The learned potential PET-MAD, first guess at the structure, which DFT may not use (4 atoms): 14 s on 4 vCPUs (AMD EPYC).", "Our DFT code, r²SCAN single point, 16 runs: from 4 s (4 atoms, 9×9×9 k-mesh, light settings) to 20 s (8 atoms, 432 k-points, spin-polarised, light settings) on 4 vCPUs (AMD EPYC), summing to 2.2 min.", "Our DFT code, r²SCAN relaxation, 2 runs (4 atoms): 6 s (686 k-points, 5 steps) and 13 s (3,456 k-points, 4 steps) on 4 vCPUs (AMD EPYC).", "Our DFT code, r²SCAN single point with band energies (4 atoms, 864 k-points, bands at 140 k-points): 7 s on 4 vCPUs (AMD EPYC).", "Our DFT code, r²SCAN single point with density of states (4 atoms, 2,916 k-points): 9 s on 4 vCPUs (AMD EPYC).", "Our DFT code, r²SCAN+SOC single point with density of states (4 atoms, 2,916 k-points): 11 s on 16 vCPUs (AMD EPYC).", "Together these used 15 vCPU-minutes."]}}